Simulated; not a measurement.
{"material": "amorphous Ta₂O₅", "defect": "Gd in place of Ta", "method": "These results are calculated by density functional theory, in the hybrid HSE06 unless a key names another functional. The film is modelled by 6 periodic cells, with no surface, which were chosen from 8 for a low energy and a wide gap. First the learned potential PET-MAD-S 1.6 quenched them from the melt at about 70 K/ps, with springs to keep hot anions from pairing. r²SCAN then aged each by keeping whichever of over 100 local disturbances lowered it, and r²SCAN+rVV10 relaxed it to zero stress. Plain r²SCAN then relaxed its atoms once more. Each site is a random Ta atom of a cell. The film only relaxes about the defect, and isn't melted or annealed with it, so an impurity that was there during growth may be bonded otherwise. Our plane-wave PAW DFT code relaxed each charge at fixed volume and spin, first in r²SCAN (500 eV) from distorted starts and from the neighbouring charges' structures, and then in HSE06 (450 eV) from the best of those, at Γ. Spin–orbit coupling and zero-point motion are left out. Charged cells have Kumagai and Oba's correction, and vertical levels that of Gake et al., both in our own code, with the film's dielectric constants from perturbation theory in r²SCAN, at Γ in one to three of its cells.", "known_error": "In our tests, mostly on vacancies, H and main-group guests in oxides and nitrides, a site's thermodynamic level in HSE06 moved by 0.05 eV in VASP at the same structures (root mean square), by 0.2 in a cell four times as large, and by 0.2 with 60% more starts, which moved a mean of six sites by 0.1. Most hardly moved, and a few by 1 eV or more. Those starts moved HSE06's vertical levels by 0.4 eV, and formation energies in both HSE06 and r²SCAN by 0.2, apart from two sites in Si₃N₄. Where we compared them, HSE06's gaps of such cells lay from about 1.5 eV under measured ones (SiO₂ and AlN) to about 1 over (Nb₂O₅), so whether a level near an edge is in a real film's gap isn't settled.", "check_against_measurements": "In HSE06, eleven vertical levels in amorphous oxides were 0.9 eV from measured absorption, photoemission and detrapping energies (root mean square), which misses our bar of 0.6, though an absorption also has the attraction that these leave out. The error in a change was 1.2 eV, against 2.1 for predicting none. HSE06's thermodynamic levels in two silicate glasses failed against redox potentials in melts: under 80% of pairs were in order, and changes were worse than predicting none. A melt compensates each charge and these cells don't, and the errors follow the defect's charge, by about 1 eV for each unit.", "warnings": ["Where a relaxed state has an unpaired hole on the film's anions, its spin was only tried parallel to the 4f shell's."], "definitions": "A level is the Fermi level at which two relaxed charges are equal in energy, whatever barrier lies between them. A vertical level keeps the atoms of its first charge, and has no attraction between electron and hole. Each method's edges are its own highest filled and lowest empty levels of the same cell with nothing added. They can be tail states, and they and the film's own traps can lie on the miscoordinated atoms that a fast quench leaves. U is the level at which a charge gains an electron less that at which it loses one. It is given only at sites where every carrier is on or beside the defect, and the spin on the Gd changes in both steps with no bond between anions made or broken, so its mean needn't be the difference of the mean levels. A carrier counts as spread if under about half of it lies in a sphere of 15 atoms' volume. So small a cell can't hold a shallow, hydrogen-like state. A state with no unpaired electron is spin-restricted. Each method has its own state of each charge, which is the lowest that it found, except that one with a spread carrier has to be 0.7 eV lower to count, and one with a carrier trapped elsewhere 0.5 eV. Charges that weren't tried can be lower, as the film itself can trap further carriers. A bond is any contact within 0.45 Å of the covalent radii's sum that no third atom bridges at over 80°. Formation energies have the Fermi level at the method's own valence edge, and exchange atoms with hcp Gd and bcc Ta. They leave out what the glass itself gained, where undoing the defect shows a gain. If the Gd held all the change, its formal valence would be the charge plus 5. An atom's spin or share is that in its Voronoi cell.", "charges_tried": ["0", "−1", "−2"], "site": "6 of 6", "place_angstrom": [8.82, 1.89, 7.7], "bonds_of_the_Ta_that_was_there_in_r2scan": "O at 1.78, O at 1.84, O at 1.98, O at 2.04, O at 2.14 Å", "the_host_cells_atoms_by_number_of_bonds_in_r2scan": {"O": {"2": 54, "3": 21}, "Ta": {"4": 1, "5": 9, "6": 18, "7": 2}}, "structure_before_relaxing_made_from_the_r2scan_host": {"lattice_angstrom": [[11.771, -0.259, -0.158], [-0.258, 11.714, 0.072], [-0.147, 0.063, 10.835]], "positions_angstrom": {"O1": [6.88, 5.65, 2.78], "O2": [3.8, 0.93, 8.19], "O3": [10.75, 1.14, 3.87], "O4": [6.19, 8.53, 7.12], "O5": [8.62, 11.17, 3.33], "O6": [0.07, 5.25, 7.31], "O7": [11.25, 5.93, 4.68], "O8": [5.7, 2.17, 9.89], "O9": [7.59, 6.25, 7.73], "O10": [4.79, 5.9, 7.98], "O11": [0.36, 3.97, 9.86], "O12": [8.88, 4.71, 0.42], "O13": [8.34, 9.63, 6.53], "O14": [4.68, 4.22, 3.54], "O15": [10.03, 8.7, 3.91], "O16": [6.92, 3.32, 1.42], "O17": [3.72, 3.0, 0.75], "O18": [0.02, 7.33, 10.18], "O19": [7.99, 8.76, 2.0], "O20": [2.47, 4.02, 6.28], "O21": [2.38, 10.32, 9.46], "O22": [5.54, 10.63, 3.24], "O23": [1.29, 1.76, 7.26], "O24": [2.24, 11.01, 6.67], "O25": [1.93, 5.25, 3.95], "O26": [4.18, 1.75, 5.39], "O27": [5.2, 10.63, 8.81], "O28": [0.22, 9.36, 5.98], "O29": [8.71, 3.28, 3.51], "O30": [5.91, 9.42, 0.52], "O31": [2.63, 3.12, 8.89], "O32": [11.24, 0.87, 9.79], "O33": [4.19, 6.58, 5.5], "O34": [7.0, 7.18, 4.82], "O35": [10.67, 11.43, 1.7], "O36": [6.95, 1.12, 4.34], "O37": [3.32, 9.97, 1.47], "O38": [2.08, 2.46, 3.25], "O39": [4.24, 0.28, 0.14], "O40": [1.94, 1.11, 10.06], "O41": [7.75, 3.27, 7.35], "O42": [1.88, 0.48, 1.67], "O43": [-0.07, 3.37, 5.35], "O44": [5.27, 11.01, 6.23], "O45": [9.28, 1.61, 5.73], "O46": [8.77, 1.92, 9.84], "O47": [9.37, 9.86, 0.3], "O48": [9.12, 7.62, 10.1], "O49": [10.74, 8.2, 1.55], "O50": [4.25, 6.86, 3.08], "O51": [7.81, 0.35, 7.66], "O52": [9.7, 5.87, 2.59], "O53": [6.9, 6.97, 10.6], "O54": [10.74, 9.3, 8.57], "O55": [1.86, 6.74, 6.01], "O56": [1.03, 7.52, 3.08], "O57": [8.87, 1.57, 1.63], "O58": [0.51, 10.06, 0.28], "O59": [6.21, 4.84, 5.71], "O60": [0.43, 10.75, 3.52], "O61": [9.99, 5.4, 8.98], "O62": [2.64, 8.86, 4.65], "O63": [4.86, 3.24, 7.58], "O64": [4.79, 1.31, 2.74], "O65": [1.16, 0.84, 4.98], "O66": [9.68, 7.58, 6.49], "O67": [11.65, 2.16, 1.5], "O68": [6.76, 0.35, 0.83], "O69": [10.55, 11.29, 6.5], "O70": [6.91, 4.48, 9.39], "O71": [3.49, 8.67, 7.61], "O72": [2.02, 6.32, 8.67], "O73": [3.15, 11.3, 4.21], "O74": [10.78, 2.15, 7.67], "O75": [7.52, 9.66, 9.23], "Ta76": [7.51, 8.73, 10.9], "Ta77": [8.28, 4.61, 2.24], "Ta78": [7.33, 2.0, 0.21], "Ta79": [5.55, 5.86, 4.2], "Ta80": [9.51, 9.79, 2.37], "Ta81": [6.67, 10.31, 7.66], "Ta82": [0.74, 2.27, 9.05], "Ta83": [7.74, 7.66, 6.42], "Ta84": [3.79, 2.84, 2.63], "Ta85": [1.61, 10.39, 4.97], "Ta86": [8.26, 5.8, 9.72], "Ta87": [5.14, 0.19, 4.53], "Ta88": [2.67, 7.04, 4.08], "Ta89": [10.46, 1.18, 0.57], "Ta90": [0.7, 1.01, 3.05], "Ta91": [11.39, 1.3, 5.82], "Ta92": [3.27, 2.45, 6.86], "Ta93": [0.82, 4.99, 5.5], "Ta94": [3.26, 6.86, 7.36], "Ta95": [0.15, 5.69, 9.08], "Ta96": [8.71, 1.35, 3.82], "Ta97": [3.45, 10.6, 8.03], "Ta98": [10.39, 9.36, 6.75], "Ta99": [3.81, 2.0, 9.96], "Ta100": [5.1, 10.8, 1.44], "Ta101": [10.8, 8.6, 10.43], "Ta102": [10.94, 7.14, 3.25], "Ta103": [6.14, 4.61, 7.6], "Ta104": [2.13, 10.98, 0.42], "Gd105": [8.82, 1.89, 7.7]}}, "gap_in_hse06_ev": 4.88, "gap_in_r2scan_ev": 3.79, "levels": [{"charges": "0/−1", "above_valence_edge_in_hse06_ev": 1.8, "below_conduction_edge_in_hse06_ev": 3.08, "above_valence_edge_in_r2scan_ev": 0.9, "notes_on_hse06": ["Here the spin changes on the atoms beside the Gd, and hardly on the Gd itself."]}, {"charges": "−1/−2", "above_valence_edge_in_hse06_ev": 1.36, "below_conduction_edge_in_hse06_ev": 3.51, "above_valence_edge_in_r2scan_ev": 0.62, "notes_on_hse06": ["Here the spin changes on the atoms beside the Gd, and hardly on the Gd itself."]}, {"charges": "0/−2", "above_valence_edge_in_hse06_ev": 1.58, "below_conduction_edge_in_hse06_ev": 3.3, "above_valence_edge_in_r2scan_ev": 0.76}], "vertical_levels": [{"from_charge": "−1", "to_charge": "−2", "above_valence_edge_in_hse06_ev": 3.46, "below_conduction_edge_in_hse06_ev": 1.42}], "states_in_hse06": [{"charge": "0", "unpaired_electrons": 7, "carriers": "on or beside the defect", "lowest_of_the_charges_tried_at_fermi_levels": "below 1.58 eV", "formation_energy_in_r2scan_ev": 2.2, "bonds_of_the_added_Gd": "O at 2.10, O at 2.22, O at 2.24, O at 2.31, O at 2.32 Å", "new_bonds_between_anions": ["O41–O70 at 1.47 Å"], "atoms_with_most_spin": [{"atom": "Gd105", "spin": 6.97}], "other_minima": [{"uncorrected_energy_over_this_in_hse06_ev": 0.45, "unpaired_electrons": 7, "carriers": "some trapped elsewhere in the film"}, {"uncorrected_energy_over_this_in_hse06_ev": 0.47, "unpaired_electrons": 9, "carriers": "some trapped elsewhere in the film"}], "unpaired_electrons_tried_in_either_method": [7, 9], "starts": {"HSE06": 4, "r²SCAN": 32}, "largest_force_ev_per_angstrom": 0.018, "relaxed_positions_of_atoms_that_moved_over_0.15_angstrom": {"O5": [8.7, 11.06, 3.43], "O8": [5.8, 2.19, 10.05], "O11": [0.55, 4.07, 9.83], "O12": [8.54, 4.54, 0.27], "O14": [4.64, 4.35, 3.43], "O15": [10.0, 8.51, 3.85], "O16": [6.84, 3.17, 1.64], "O23": [1.47, 1.75, 7.28], "O30": [5.87, 9.21, 0.55], "O31": [2.78, 3.11, 8.93], "O32": [11.26, 1.09, 9.86], "O36": [6.99, 0.96, 4.42], "O41": [7.94, 3.87, 7.26], "O43": [0.08, 3.35, 5.3], "O44": [5.14, 10.98, 6.31], "O46": [8.74, 1.75, 10.25], "O48": [9.16, 7.47, 10.19], "O52": [9.76, 5.71, 2.35], "O53": [6.89, 6.84, 10.47], "O57": [8.89, 1.51, 1.85], "O59": [6.06, 4.8, 5.55], "O64": [4.82, 1.41, 2.9], "O68": [6.75, 0.12, 0.98], "O70": [7.56, 3.98, 8.68], "O74": [11.07, 2.22, 7.63], "O75": [7.49, 9.46, 9.19], "Ta78": [7.31, 1.8, 0.5], "Ta79": [5.51, 5.99, 4.04], "Ta95": [0.28, 5.76, 9.05], "Ta100": [5.05, 10.58, 1.46], "Ta102": [10.92, 7.0, 3.13], "Ta103": [6.08, 4.72, 7.36], "Gd105": [8.89, 1.97, 7.96]}}, {"charge": "−1", "unpaired_electrons": 8, "carriers": "on or beside the defect", "formation_energy_in_r2scan_ev": 3.1, "correction_included_in_hse06_ev": -0.01, "bonds_of_the_added_Gd": "O at 2.13, O at 2.23, O at 2.25, O at 2.33, O at 2.37, O at 2.57 Å", "atoms_with_most_spin": [{"atom": "Gd105", "spin": 6.98}, {"atom": "O41", "spin": 0.84, "from_the_added_atom_angstrom": 2.2, "bonds": "Ta at 2.03, Gd at 2.23 Å"}, {"atom": "O70", "spin": 0.15, "from_the_added_atom_angstrom": 2.6, "bonds": "Ta at 1.99, Ta at 2.00, Gd at 2.57 Å"}], "other_minima": [{"uncorrected_energy_over_this_in_hse06_ev": -0.23, "unpaired_electrons": 8, "carriers": "some trapped elsewhere in the film"}, {"uncorrected_energy_over_this_in_hse06_ev": -0.1, "unpaired_electrons": 8, "carriers": "some trapped elsewhere in the film"}, {"uncorrected_energy_over_this_in_hse06_ev": 0.26, "unpaired_electrons": 8}], "unpaired_electrons_tried_in_either_method": [8], "starts": {"HSE06": 4, "r²SCAN": 17}, "largest_force_ev_per_angstrom": 0.023, "relaxed_positions_of_atoms_that_moved_over_0.15_angstrom": {"O4": [6.17, 8.65, 6.97], "O5": [8.67, 11.06, 3.42], "O8": [5.77, 2.13, 10.03], "O11": [0.51, 4.04, 9.85], "O12": [8.71, 4.63, 0.38], "O14": [4.6, 4.38, 3.38], "O16": [6.88, 3.22, 1.56], "O30": [5.87, 9.2, 0.54], "O32": [11.27, 1.04, 9.88], "O36": [6.98, 0.97, 4.42], "O41": [7.88, 3.88, 6.69], "O46": [8.75, 1.82, 10.22], "O50": [4.21, 6.99, 3.01], "O52": [9.75, 5.75, 2.49], "O53": [6.9, 6.83, 10.49], "O57": [8.86, 1.47, 1.83], "O59": [5.96, 4.83, 5.54], "O64": [4.83, 1.45, 2.9], "O68": [6.74, 0.13, 0.95], "O70": [7.38, 4.13, 8.88], "O74": [11.0, 2.2, 7.66], "Ta78": [7.31, 1.81, 0.46], "Ta79": [5.51, 5.99, 4.09], "Ta100": [5.05, 10.58, 1.43], "Ta103": [6.16, 4.69, 7.39], "Gd105": [8.77, 2.21, 7.88]}}, {"charge": "−2", "unpaired_electrons": 7, "carriers": "on or beside the defect", "lowest_of_the_charges_tried_at_fermi_levels": "above 1.58 eV", "formation_energy_in_r2scan_ev": 3.73, "correction_included_in_hse06_ev": 0.08, "bonds_of_the_added_Gd": "O at 2.14, O at 2.17, O at 2.29, O at 2.35, O at 2.42, O at 2.51 Å", "atoms_with_most_spin": [{"atom": "Gd105", "spin": 6.98}], "other_minima": [{"uncorrected_energy_over_this_in_hse06_ev": 0.18, "unpaired_electrons": 7}], "unpaired_electrons_tried_in_either_method": [7], "starts": {"HSE06": 2, "r²SCAN": 15}, "largest_force_ev_per_angstrom": 0.008, "relaxed_positions_of_atoms_that_moved_over_0.15_angstrom": {"O4": [6.39, 8.63, 6.94], "O5": [8.7, 11.05, 3.42], "O8": [5.73, 2.16, 10.05], "O10": [4.82, 5.92, 7.82], "O11": [0.49, 4.06, 9.86], "O12": [8.7, 4.6, 0.42], "O13": [8.44, 10.31, 6.62], "O14": [4.68, 4.39, 3.55], "O15": [9.99, 8.58, 3.79], "O16": [6.87, 3.19, 1.6], "O22": [5.39, 10.59, 3.2], "O28": [0.01, 9.39, 5.92], "O30": [5.85, 9.19, 0.51], "O32": [11.25, 1.06, 9.89], "O33": [4.13, 6.67, 5.37], "O34": [6.69, 7.64, 4.4], "O36": [6.99, 0.94, 4.39], "O41": [7.37, 3.37, 6.5], "O46": [8.77, 1.88, 10.24], "O48": [9.13, 7.48, 10.19], "O50": [4.12, 7.03, 2.93], "O51": [7.51, 0.56, 8.01], "O52": [9.74, 5.74, 2.49], "O53": [6.87, 6.85, 10.46], "O54": [10.54, 9.18, 8.51], "O56": [0.99, 7.43, 2.94], "O57": [8.85, 1.46, 1.83], "O58": [0.47, 10.09, 0.1], "O59": [6.45, 5.6, 5.68], "O62": [2.42, 8.9, 4.61], "O64": [4.83, 1.46, 2.93], "O66": [9.2, 7.85, 6.25], "O67": [11.61, 2.18, 1.64], "O68": [6.74, 0.13, 0.9], "O69": [10.85, 11.34, 6.68], "O70": [7.34, 4.09, 9.01], "O74": [10.99, 2.27, 7.66], "Ta76": [7.48, 8.63, 10.78], "Ta78": [7.31, 1.82, 0.43], "Ta79": [5.49, 6.19, 4.0], "Ta81": [6.78, 10.57, 7.66], "Ta83": [7.39, 7.37, 6.18], "Ta85": [1.45, 10.43, 5.08], "Ta96": [8.74, 1.25, 3.95], "Ta98": [10.18, 9.51, 6.74], "Ta100": [5.04, 10.58, 1.4], "Ta103": [6.34, 4.56, 7.41], "Gd105": [8.7, 2.33, 7.86]}}]}